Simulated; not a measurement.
{"formula": "BaFe12O19", "space_group": "P6_3/mmc", "property": "a calculation that gave no result", "of": "relaxed structure and ground state", "method": {"name": "r²SCAN", "program": "ABINIT 10.8.3", "in_general": "The crystal is relaxed with density functional theory in ABINIT, a plane-wave PAW code, using r²SCAN, a meta-GGA functional, with spin. DFT starts from a learned potential's guess (PET-MAD or PET-OMat) where that lies near the starting structure, and from the starting structure too where the guess goes far. A few collinear magnetic orders are tried wherever a moment survives, and the relaxation keeps the starting symmetry unless such an order lowers it. All this is at 0 K, for perfectly ordered crystals, without zero-point energy, spin–orbit coupling, a Hubbard U or long-range dispersion forces. ABINIT's PAW files are the JTH set, which was made with PBE."}, "notes": ["Its times may leave out other runs that it had begun."], "structure": {"relaxed_in": null, "starting_structure": "a measured one from the Crystallography Open Database", "before_relaxation": {"space_group": "P6_3/mmc", "cell": {"a": 5.865, "c": 23.099}, "sites": [["Ba", "2c", "1/3", "2/3", 0.25], ["Fe", "2a", 0, 0, 0], ["Fe", "2b", 0, 0, 0.25], ["Fe", "4f", "1/3", "2/3", 0.528], ["Fe", "4f", "1/3", "2/3", 0.6897], ["Fe", "12k", 0.1666, 0.3332, 0.1083], ["O", "4e", 0, 0, 0.1519], ["O", "4f", "1/3", "2/3", 0.0555], ["O", "6h", 0.812, 0.624, 0.25], ["O", "12k", 0.159, 0.318, 0.5523], ["O", "12k", 0.5, 0, 0.1493]]}}, "notes_on_the_results": {"notes": ["It stopped with an error."]}, "run_times": {"this_calculation": ["The learned potential PET-OMat, first guess at the structure, which DFT may not use (64 atoms): 13 s on 4 vCPUs (Intel Xeon).", "ABINIT, r²SCAN single point, unfinished (64 atoms, 9 k-points, spin-polarised, light settings): 19 s on 16 vCPUs (AMD EPYC).", "Together these used 5.9 vCPU-minutes."]}}